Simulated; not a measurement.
{"formula": "Nb2Ni2Zn", "space_group": "P4/mbm", "property": "optical response and colour of a metal", "method": {"name": "r²SCAN", "program": "dft", "known_error": "In our tests on 21 metals, its reflectance near 633 nm missed the measured one by 4 percentage points in the median, but by 19 to 28 in copper, TiN and AuAl₂, and in an earlier test by 38 in VN."}, "notes": ["The spectrum is that of independent particles, without local fields or spin–orbit coupling. The free electrons' damping isn't calculated, but taken as 0.1 eV. The transitions between bands are smeared by 0.1 eV, and their lifetimes, which would smooth peaks and dips, are left out.", "A reflectance is a flat surface's at normal incidence, and the colour is that of its mirror reflection in daylight. They and ε are means over polarisations. The film is free-standing and has that mean ε, and the sunlight is AM1.5G. The sphere is far smaller than the wavelength, and a value for a range is a mean over photon energy.", "The lowest plasmon is taken as the first energy at which ε₁ rises through zero with an ε₂ under 2, or under 5 if that zero is sharp. The strongest peak of energy loss can lie far higher. Over 8 eV ε₁ often grazes zero, so the plasmon can be many eV wide, and another zero could have counted. Its energy hasn't been tested against measurement."], "values": {"unscreened_plasma_energy_of_free_electrons_eV": 3.4, "least_unscreened_plasma_energy_over_polarisations_eV": 3.29, "polarisation_of_plasmon_and_onset": "none, as they are those of the mean ε", "lowest_plasmon_eV": 16.33, "interband_onset_eV": null, "reflectance_percent": {"450 nm": 60, "550 nm": 57, "633 nm": 58, "650 nm": 57}, "permittivity_at_633_nm": {"ε1": 6.7, "ε2": 32}, "interband_ε2": {"0.5 eV": 51, "0.75 eV": 42, "1 eV": 41, "1.25 eV": 36, "1.5 eV": 33, "2 eV": 32, "3 eV": 20, "5 eV": 10}, "colour_CIELAB": {"L*": 81, "a*": 2, "b*": -1, "C*": 2}, "sunlight_absorbed_by_an_opaque_piece_percent": 41, "daylight_through_a_10_nm_film_percent": 15, "width_of_hyperbolic_range_eV": 0.0, "absorption_of_a_small_sphere_in_water_um2_per_um3": {"400 to 700 nm": 10, "700 to 1350 nm": 3.8}, "mean_interband_ε2_from_800_to_2500_nm": 40}, "structure": {"cell": {"a": 6.732, "c": 3.17}, "sites": [["Nb", "4g", 0.1765, 0.6765, 0], ["Ni", "4h", 0.3747, 0.8747, 0.5], ["Zn", "2b", 0, 0, 0.5]], "relaxed_in": "r²SCAN", "starting_structure": "a calculated one from the Alexandria database"}, "ground_state": {"method": "r²SCAN", "program": "dft", "energy_above_hull_meV_per_atom": 75, "magnetic_order": "none"}, "notes_on_the_results": {"notes": ["The free electrons' plasma energy is 3.40 eV (3.3 across c and 3.6 along c). The mean ε₁ first rises through zero at 0.59 eV, but with an ε₂ of 52 that is too damped to count as a plasmon. The lowest zero that is sharp, or has little loss, is the plasmon at 16.33 eV.", "Up to 8 eV, the mean ε₂ of the transitions between bands has a local peak of 6.0 at 7.3 eV. It is already over 1 at 0.3 eV, the lowest energy that is looked at, so no onset is given. A clear window, in which it stays under 1 just above the plasmon, is looked for only where the plasmon lies under 5 eV.", "The absorption of a small sphere of it in water has no strong, clear peak between 0.5 and 5 eV, but rises to 49 μm² per μm³ by 5 eV. The sphere's plasmon needs ε₁ near −3.5 and a small ε₂.", "From 2.45 eV to 2.81 eV, ε₁ is negative for one polarisation and positive for another, and that is the widest of several such stretches. But to count as hyperbolic it has to be larger in size than ε₂ in both, and no such range is 0.05 eV wide. Within that stretch it comes nearest at 2.65 eV, where ε is −4.3 + 24i across c and 5.1 + 28i along c."]}, "run_times": {"this_property": ["r²SCAN single point with independent-particle optics (10 atoms, 400 k-points, 200-point k-mesh for the optics, 161 bands, k·p interpolation between the k-points): 2.4 min on 4 vCPUs (Intel Xeon)."]}}